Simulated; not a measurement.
{"formula": "ZnPtF6", "space_group": "P-31c", "property": "elastic stiffness", "method": {"name": "r²SCAN, from the stresses under strains of about 1% with the atoms relaxed, at 0 K", "program": "dft", "known_error": "In our tests of r²SCAN on semiconductors and insulators without moments, the bulk modulus was typically 6% from the measured one (167 crystals), and the shear modulus 4%, mostly too high (57)."}, "notes": ["The constants are the independent ones, in Voigt's notation, with x along a and y in the plane of a and b.", "The first three moduli are a polycrystal's, as Hill's means of Reuss's and Voigt's bounds, and they give the sound speeds and the Debye temperature. The hydrostatic bulk modulus is a single crystal's, in the limit of zero pressure. The minimum conductivity is Cahill's estimate of what vibrations alone would carry in the same solid fully disordered, at high temperature, and isn't the crystal's.", "An elastically stable crystal can still have unstable vibrations.", "The values leave out spin–orbit coupling.", "The remaining notes are on the crystal's structure and ground state.", "In our tests on compounds of Rh, Ir, Pd, Pt or Au with oxygen or a halogen, the gap in r²SCAN was typically 30 to 50% narrower than HSE06's, which may itself be too wide.", "With spin–orbit coupling a gap in r²SCAN is usually too narrow, so it needn't be nearer the real one than the gap without."], "caution": "The crystal's structure or ground state is in some doubt; see the notes after the results.", "structure": {"cell": {"a": 4.908, "c": 9.3}, "sites": [["Zn", "2c", "1/3", "2/3", 0.25], ["Pt", "2b", 0, 0, 0], ["F", "12i", 0.0086, 0.3262, 0.1223]], "relaxed_in": "r²SCAN", "starting_structure": "a calculated one from the Alexandria database"}, "values": {"bulk_modulus_GPa": 52.0, "shear_modulus_GPa": 28.0, "young_modulus_GPa": 71.3, "poisson_ratio": 0.27, "elastically_stable": true, "elastic_constants_GPa": {"C11": 72.6, "C12": 30.4, "C13": 43.5, "C33": 102, "C44": 42.3, "C15": -0.1}, "density_g_per_cm3": 6.41, "hydrostatic_bulk_modulus_GPa": 50.5, "bulk_modulus_bounds_GPa": [50.5, 53.5], "shear_modulus_bounds_GPa": [26.3, 29.8], "universal_anisotropy_index": 0.72, "bulk_over_shear_modulus": 1.85, "young_moduli_along_x_y_z_GPa": [51.4, 51.4, 65.1], "linear_compressibilities_along_x_y_z_per_TPa": [8.7, 8.7, 2.39], "longitudinal_sound_speed_km_per_s": 3.73, "transverse_sound_speed_km_per_s": 2.09, "mean_sound_speed_km_per_s": 2.33, "debye_temperature_K": 302, "minimum_lattice_thermal_conductivity_W_per_m_K": 0.83}, "measured": ["Measured on ZnPtF6 (LiSbF6 type, R-3): density 6.31 g/cm³ (powder)."], "ground_state": {"method": "r²SCAN", "program": "dft", "energy_above_hull_meV_per_atom": 5, "magnetic_order": "none"}, "notes_on_the_results": {"notes": ["The remaining notes are on the crystal's structure and ground state.", "The crystal lies 5 meV per atom above another structure of this formula, a measured one (COD 1536605) in space group R-3."]}, "run_times": {"this_property": ["r²SCAN relaxation in a fixed cell for the elastic constants, 5 runs (16 atoms, 144 k-points): from 7 s (1 step) to 14 s (4 steps) on 16 vCPUs (AMD EPYC), summing to 61 s."]}}